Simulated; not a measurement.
{"material": "amorphous Lu₀.₆Hf₀.₄O₁.₇ on GaN", "family": "amorphous insulators on GaN and silicon carbide", "design": {"channel": "GaN", "host": "Lu", "guest": "Hf", "share": 0.4, "nitrogen": 0}, "what": "one cell of amorphous Lu₀.₆Hf₀.₄O₁.₇", "formula": "Hf15Lu22O63", "method": "Quenched from the melt with the learned potential PET-MAD, which also gave the vibrations, and relaxed with its cell in r²SCAN (our DFT code). The gap with vibrations is from one snapshot, so its difference from the gap at rest is noisy. A gap is at Γ. It passes over one filled level for every 20 anions, and up to as many empty ones that are spread over fewer than ten atoms. The optical permittivity is from r²SCAN in VASP.", "check_against_measurements": {"summary": "Barriers for holes were compared with 18 photoemission values from three groups, mostly of simple oxides on GaN. A change of insulator within one group's values was 0.63 eV off, against 1.03 eV for predicting no change, but among the metal oxides alone it was hardly better than predicting no change. Barriers for electrons failed the same check (1.6 eV off, no better than no change), and oxynitrides, the interface's own dipole and the other properties are unchecked.", "properties": {"barrier for holes": {"bar": "missed, with an error in a change of 0.63 eV, where 0.5 was allowed and predicting no change gives 1.03", "least_change_taken_as_resolved": "0.65 eV"}}, "failed": {"barrier for electrons": "an error in a change of 1.63 eV, against a bar of 0.50 and 1.60 for predicting no change"}}, "known_limit": "Against 12 measured cases on GaN and SiC, ten of this method's conduction edges were within about 0.8 eV, as often high as low. MgO's was about 3 eV too low, and that of an oxide of Al and Ti 1.5 eV too high. So a change in the barrier for electrons between insulators was no better than predicting none.", "caveats": ["By our own rule, a cell is partly crystallised if its cations' strongest Bragg peak is over half a perfect crystal's. Glassy ones have 0.15 to 0.4 of it, and some lie between.", "The hybrid's gaps of these glasses can miss those of real films by about 2 eV either way. Silica's is 9.9 eV against a measured 8.9 (Afanas'ev and Stesmans, 2000), and MgO's barriers on GaN are 2.3 eV for holes and 0.1 for electrons, against a measured 1.2 and 2.8 (Supardan and colleagues, 2019)."], "quench_ps": 14.4, "partly_crystallised": false, "density_g_cm3": 8.917, "optical_permittivity_zz": 3.711, "gap_ev": {"r2scan": 4.196, "hse06": 5.319, "dielectric_dependent_pbe0": 6.235, "dielectric_dependent_pbe0_with_vibrations": 6.021}, "cations": {"Hf": {"anions_around": 6.0, "median_bond_angstrom": 2.088}, "Lu": {"anions_around": 6.182, "median_bond_angstrom": 2.235}}, "largest_force_left_ev_angstrom": 0.022, "structure_from_learned_potential": {"lattice_angstrom": [[11.178, 0.0, 0.0], [0.0, 11.178, 0.0], [0.0, 0.0, 11.178]], "sites_fractional": [["Hf", 0.7016, 0.4227, 0.5212], ["Hf", 0.9439, 0.3739, 0.796], ["Hf", 0.2102, 0.236, 0.9676], ["Lu", 0.7114, 0.6204, 0.7525], ["Lu", 0.2815, 0.833, 0.0083], ["O", 0.2941, 0.3331, 0.2585], ["O", 0.4266, 0.7187, 0.9848], ["Hf", 0.7582, 0.7505, 0.249], ["O", 0.8425, 0.3415, 0.6229], ["O", 0.1891, 0.7998, 0.1763], ["O", 0.6887, 0.8435, 0.5987], ["O", 0.5995, 0.5743, 0.9087], ["O", 0.2762, 0.4039, 0.0176], ["Hf", 0.4364, 0.317, 0.1449], ["O", 0.3906, 0.933, 0.1346], ["O", 0.541, 0.3463, 0.9818], ["O", 0.0449, 0.3303, 0.9537], ["O", 0.875, 0.1168, 0.4917], ["Lu", 0.4153, 0.525, 0.9502], ["O", 0.8774, 0.2049, 0.8194], ["Lu", 0.4641, 0.126, 0.5242], ["O", 0.1146, 0.0201, 0.3108], ["Hf", 0.9064, 0.8401, 0.0027], ["O", 0.6315, 0.2401, 0.5135], ["Lu", 0.8752, 0.8924, 0.5994], ["O", 0.3755, 0.3278, 0.577], ["Lu", 0.9355, 0.6424, 0.4867], ["Lu", 0.4894, 0.1956, 0.876], ["O", 0.587, 0.0074, 0.408], ["O", 0.289, 0.1031, 0.6185], ["O", 0.9998, 0.6801, 0.0385], ["O", 0.8733, 0.8299, 0.4176], ["O", 0.7863, 0.7668, 0.8991], ["O", 0.1374, 0.1688, 0.1183], ["O", 0.2328, 0.8922, 0.4881], ["Lu", 0.9096, 0.4365, 0.2565], ["Lu", 0.485, 0.6001, 0.3142], ["O", 0.0033, 0.4622, 0.4471], ["O", 0.555, 0.4789, 0.4358], ["O", 0.8297, 0.1009, 0.2288], ["Lu", 0.9407, 0.1934, 0.1006], ["O", 0.4748, 0.4957, 0.1551], ["O", 0.5658, 0.0235, 0.9358], ["O", 0.3424, 0.1035, 0.3572], ["O", 0.2166, 0.7424, 0.6606], ["Hf", 0.9764, 0.0495, 0.8259], ["Hf", 0.9727, 0.2882, 0.4904], ["Lu", 0.1797, 0.4558, 0.3596], ["O", 0.0471, 0.9751, 0.6648], ["O", 0.8362, 0.355, 0.1064], ["Lu", 0.3905, 0.7304, 0.7687], ["O", 0.0584, 0.3056, 0.6613], ["O", 0.9445, 0.7293, 0.6557], ["Hf", 0.5532, 0.846, 0.4874], ["O", 0.3217, 0.2693, 0.816], ["O", 0.3976, 0.7764, 0.3652], ["O", 0.8891, 0.6251, 0.2938], ["O", 0.3783, 0.5366, 0.7581], ["O", 0.6275, 0.7243, 0.3631], ["Lu", 0.079, 0.7042, 0.7899], ["Lu", 0.6138, 0.7478, 0.9911], ["Lu", 0.6141, 0.9478, 0.7582], ["O", 0.0322, 0.8694, 0.8816], ["O", 0.4597, 0.9383, 0.6128], ["O", 0.1593, 0.2704, 0.4647], ["O", 0.8051, 0.4729, 0.8507], ["Hf", 0.05, 0.7, 0.2144], ["Lu", 0.2884, 0.9259, 0.2965], ["Lu", 0.1155, 0.5145, 0.9946], ["Lu", 0.5493, 0.0224, 0.122], ["O", 0.9128, 0.027, 0.9956], ["O", 0.09, 0.5188, 0.196], ["O", 0.5752, 0.1365, 0.714], ["O", 0.3272, 0.5445, 0.4368], ["O", 0.0485, 0.5205, 0.8105], ["O", 0.4455, 0.6883, 0.5781], ["O", 0.807, 0.0024, 0.7388], ["O", 0.6784, 0.8711, 0.1355], ["O", 0.0148, 0.2738, 0.2938], ["Lu", 0.9357, 0.9899, 0.3319], ["Hf", 0.4433, 0.4938, 0.5956], ["Hf", 0.2335, 0.2606, 0.6602], ["Lu", 0.7553, 0.1737, 0.66], ["O", 0.297, 0.8964, 0.8211], ["O", 0.5633, 0.2061, 0.2117], ["O", 0.2221, 0.6581, 0.9212], ["O", 0.6019, 0.4636, 0.671], ["O", 0.573, 0.7697, 0.7962], ["O", 0.1361, 0.127, 0.8397], ["Hf", 0.1903, 0.1845, 0.2996], ["Hf", 0.2231, 0.9446, 0.6613], ["O", 0.1224, 0.6693, 0.3933], ["Hf", 0.2738, 0.7176, 0.4887], ["O", 0.707, 0.6278, 0.1287], ["Lu", 0.699, 0.175, 0.3452], ["Lu", 0.701, 0.458, 0.014], ["O", 0.7764, 0.578, 0.5619], ["O", 0.801, 0.3446, 0.3835], ["O", 0.376, 0.1786, 0.0388], ["O", 0.9226, 0.8408, 0.1903]]}, "structure_after_r2scan": {"lattice_angstrom": [[11.173, 0.177, -0.323], [0.177, 11.284, -0.185], [-0.323, -0.185, 11.144]], "sites_fractional": [["Hf", 0.7011, 0.4222, 0.5181], ["Hf", 0.9474, 0.3751, 0.7897], ["Hf", 0.2113, 0.2311, 0.9653], ["Lu", 0.711, 0.6301, 0.7462], ["Lu", 0.2643, 0.8285, 0.0061], ["O", 0.2963, 0.3313, 0.2624], ["O", 0.4258, 0.7275, 0.9796], ["Hf", 0.7514, 0.7561, 0.2498], ["O", 0.8457, 0.3387, 0.6201], ["O", 0.1817, 0.791, 0.1819], ["O", 0.6912, 0.8226, 0.6096], ["O", 0.593, 0.58, 0.8985], ["O", 0.2829, 0.4005, 0.0217], ["Hf", 0.4314, 0.3284, 0.1459], ["O", 0.3644, 0.94, 0.1321], ["O", 0.5417, 0.3545, 0.9845], ["O", 0.0528, 0.3316, 0.9456], ["O", 0.8795, 0.1191, 0.487], ["Lu", 0.4091, 0.5314, 0.9505], ["O", 0.8911, 0.2033, 0.814], ["Lu", 0.4696, 0.1259, 0.5282], ["O", 0.1104, 0.0278, 0.3025], ["Hf", 0.9194, 0.8349, 0.0027], ["O", 0.6338, 0.2422, 0.5116], ["Lu", 0.8698, 0.8854, 0.5996], ["O", 0.3834, 0.3273, 0.5748], ["Lu", 0.9333, 0.6369, 0.4863], ["Lu", 0.492, 0.2033, 0.8753], ["O", 0.599, 0.0051, 0.4223], ["O", 0.2882, 0.1038, 0.6223], ["O", 1.0, 0.6713, 0.04], ["O", 0.8649, 0.8325, 0.4147], ["O", 0.7886, 0.7729, 0.9015], ["O", 0.1416, 0.173, 0.115], ["O", 0.225, 0.8952, 0.4919], ["Lu", 0.9031, 0.4359, 0.2543], ["Lu", 0.4802, 0.6053, 0.3177], ["O", 0.0034, 0.4597, 0.4492], ["O", 0.5513, 0.4772, 0.4304], ["O", 0.8311, 0.0997, 0.2276], ["Lu", 0.9405, 0.188, 0.1074], ["O", 0.4648, 0.5053, 0.1565], ["O", 0.5619, 0.0296, 0.9347], ["O", 0.3432, 0.0979, 0.3614], ["O", 0.2186, 0.7422, 0.6594], ["Hf", 0.9798, 0.044, 0.8303], ["Hf", 0.9731, 0.2865, 0.4868], ["Lu", 0.1785, 0.4537, 0.3638], ["O", 0.0413, 0.9678, 0.6692], ["O", 0.8369, 0.3516, 0.0972], ["Lu", 0.3989, 0.7322, 0.7704], ["O", 0.0641, 0.3017, 0.6584], ["O", 0.9472, 0.7273, 0.6566], ["Hf", 0.5573, 0.8461, 0.4889], ["O", 0.3158, 0.2691, 0.8163], ["O", 0.3963, 0.7819, 0.3733], ["O", 0.8868, 0.6258, 0.293], ["O", 0.375, 0.5379, 0.7512], ["O", 0.6277, 0.7213, 0.3624], ["Lu", 0.0908, 0.696, 0.7855], ["Lu", 0.6132, 0.7533, 0.9913], ["Lu", 0.6183, 0.9538, 0.7617], ["O", 0.0529, 0.8572, 0.8942], ["O", 0.47, 0.9447, 0.6127], ["O", 0.1625, 0.2742, 0.4615], ["O", 0.8091, 0.4775, 0.8451], ["Hf", 0.0455, 0.6934, 0.2196], ["Lu", 0.2803, 0.9237, 0.2982], ["Lu", 0.1159, 0.5096, 0.9986], ["Lu", 0.5201, 0.0313, 0.117], ["O", 0.921, 0.0211, 0.9961], ["O", 0.0849, 0.5121, 0.1989], ["O", 0.5817, 0.1447, 0.7154], ["O", 0.3263, 0.5482, 0.4363], ["O", 0.0499, 0.5182, 0.8062], ["O", 0.4489, 0.6883, 0.5814], ["O", 0.8066, 0.0032, 0.7366], ["O", 0.6522, 0.8744, 0.1489], ["O", 0.013, 0.2737, 0.2891], ["Lu", 0.9372, 0.9882, 0.3339], ["Hf", 0.4442, 0.4952, 0.5933], ["Hf", 0.2414, 0.267, 0.6499], ["Lu", 0.7607, 0.1736, 0.6563], ["O", 0.2975, 0.8921, 0.8219], ["O", 0.5562, 0.2074, 0.216], ["O", 0.225, 0.6434, 0.9319], ["O", 0.6075, 0.4706, 0.6667], ["O", 0.5753, 0.7808, 0.7996], ["O", 0.1434, 0.1056, 0.8495], ["Hf", 0.1941, 0.1858, 0.2968], ["Hf", 0.2184, 0.951, 0.6674], ["O", 0.1178, 0.6669, 0.3992], ["Hf", 0.2731, 0.7224, 0.4916], ["O", 0.7097, 0.6305, 0.1221], ["Lu", 0.6996, 0.1706, 0.3454], ["Lu", 0.7037, 0.4635, 0.0001], ["O", 0.78, 0.5736, 0.5597], ["O", 0.7993, 0.3437, 0.3787], ["O", 0.384, 0.1801, 0.0373], ["O", 0.9171, 0.837, 0.1897]]}, "run_times": ["r²SCAN and HSE06 on the channel's crystal in our DFT code (4 atoms): 11 s on 16 vCPUs (Intel Xeon).", "melt, quench and vibrations of the glass with PET-MAD, 6 runs (100 atoms): 802 to 2,459 s each on 4 vCPUs (AMD EPYC, Intel Xeon).", "r²SCAN relaxation of the glass in our DFT code, 6 runs (100 atoms): 133 to 965 s each on 16 vCPUs (AMD EPYC, Intel Xeon).", "levels of the glass in our DFT code, once with HSE06 and twice with dielectric-dependent PBE0, 6 runs (100 atoms): 491 to 914 s each on 16 vCPUs (AMD EPYC).", "melt and quench of the insulator on the channel with PET-MAD, 10 runs (285 atoms): 1,176 to 3,725 s each on 16 vCPUs (AMD EPYC, Intel Xeon).", "r²SCAN relaxation of the stack in our DFT code, 10 runs (375 atoms): 430 to 641 s each on 16 vCPUs (AMD EPYC, Intel Xeon)."]}